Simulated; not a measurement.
{"formula": "SnB2O3F2", "space_group": "P31m", "property": "point defect", "of": {"defect": "interstitial O"}, "method": {"name": "HSE06 supercell at one k-point, with the atoms held where r²SCAN+rVV10 left them after a search in PBEsol, and corrected for its size", "program": "VASP 6.6.1, with our DFT code for the band gap and the permittivities, and pydefect 0.10.1 for the correction"}, "notes": ["Charges from 0 to −2 were calculated, in a supercell of 96 atoms whose images lie 10.1 Å apart. There, at one mean-value k-point, away from Γ, VASP relaxed twelve defect structures with PBEsol, and then, with r²SCAN+rVV10, the best at each charge that the defect held. A relaxation stops, often at its first step in the second functional, once it is predicted to gain under 4 meV more in the first or 8 meV in the second, and that gain is counted. One that runs out of steps may have up to 50 meV left. The size correction (after Kumagai and Oba) uses a static permittivity of 8.9 to 12.7 by axis.", "The remaining notes are on the crystal's structure and ground state.", "The gap in r²SCAN+rVV10 is typically 20 to 30% too narrow, by our tests."], "caution": "Some of these results are doubtful; see the notes after them.", "structure": {"cell": {"a": 4.497, "c": 4.67}, "sites": [["Sn", "1a", 0, 0, 0], ["B", "2b", "1/3", "2/3", 0.4104], ["O", "3c", 0.3924, 0, 0.3059], ["F", "2b", "1/3", "2/3", 0.7148]], "relaxed_in": "r²SCAN+rVV10", "starting_structure": "a calculated one from the Open Quantum Materials Database"}, "values": {"host_band_gap_eV": 5.8, "stable_charges": [0, -1, -2], "further_charges_may_be_stable": true, "transition_levels": [{"charges": "0/-1", "above_valence_band_eV": 3.11, "below_conduction_band_eV": 2.69}, {"charges": "-1/-2", "above_valence_band_eV": 3.75, "below_conduction_band_eV": 2.06}]}, "ground_state": {"method": "r²SCAN+rVV10", "program": "our DFT code", "energy_above_hull_meV_per_atom": 0, "magnetic_order": "none"}, "notes_on_the_results": {"notes": ["VASP then ran HSE06 on three of the defect's structures and on the perfect cell, with the atoms held. Those are the states that were stable in r²SCAN or might become so, and the hybrid hasn't tested any other charge. The valence-band top is the perfect cell's highest level, moved by r²SCAN's step from its k-point to the true top, and the gap of 5.8 eV is HSE06's by our DFT code. These values leave out spin–orbit coupling, which narrows the ground state's gap by 0.05 eV.", "As the Fermi level rises through the gap, the defect's charge goes from 0 to −1, then −2. (0/−1) lies 3.11 eV above the valence-band top and 2.69 eV below the conduction-band bottom. (−1/−2) lies 3.75 eV above the valence-band top and 2.06 eV below the conduction-band bottom. No positive state was found to be stable in the gap.", "Counting from the valence-band top, the study from r²SCAN+rVV10's energies, in the same gap, has (0/−1) at 3.01 eV; (−1/−2) at 3.86 eV.", "At a charge of −2, it has 2 Sn at 1.95 to 2.04 Å. At a charge of −1, with one unpaired electron and 52% of the atoms' spin on one Sn, it has 1 B at 1.43 Å and 1 Sn at 2.10 Å, and one F atom has moved 2.9 Å away from it. At a charge of 0, it has 1 B at 1.45 Å and 1 Sn at 1.99 Å, and one F atom has moved 3.0 Å away from it.", "No run was made at a positive charge, since the search stops where PBEsol shows no level of the defect's own for more holes, so such a state isn't ruled out.", "Each charge's spin was chosen at a k-point that splits degenerate levels, and in PBEsol unless another came close there, so a higher one may be the true one. Only its likeliest places were calculated, so a lower one may have been missed. At a charge of −1 and 0 it has pushed one F so far that it may have taken that atom's site, and left that atom as the interstitial. The two may then cost less apart. Only the nearest neighbours are listed, so longer bonds may be left out.", "HSE06 often makes so wide a gap too narrow, by a few tenths of an eV or, in the widest, by over 2 eV, so levels may lie further from one edge or both than is given, and one just inside the true gap may be missed."], "on_the_method": {"known_error": "This sort of defect wasn't checked systematically, but donors' levels deeper than 0.1 eV were 0.3 eV from measured ones on average, and anion vacancies' 0.5 eV."}}, "run_times": {"this_property": ["Our DFT code, r²SCAN single point (8 atoms, 5×5×5 k-mesh): 3 s on 4 vCPUs (Intel Xeon 6975P-C).", "Our DFT code, r²SCAN single point (8 atoms, 648 k-points): 11 s on 4 vCPUs (Intel Xeon).", "Our DFT code, r²SCAN single point with band energies, 3 runs (8 atoms): from 6 s (5×5×5 k-mesh, bands at 24 k-points) to 11 s (5×5×5 k-mesh, bands at 108 k-points) on 4 vCPUs (Intel Xeon), summing to 24 s.", "Our DFT code, HSE06 single point with band energies (8 atoms, 81 k-points, bands at 3 k-points): 16 s on 16 vCPUs (Intel Xeon).", "Our DFT code, r²SCAN DFPT Γ-point phonons, permittivity and Born charges with their ground state (8 atoms, 5×5×5 k-mesh, further k-points of its own for the field's response): 33 s on 4 vCPUs (Intel Xeon).", "pydefect, finite-size charge corrections, 8 runs: 2 to 3 s each on 4 vCPUs (AMD EPYC), summing to 20 s.", "Its runs, timed or not, include those on the perfect crystal, and the semilocal search for the defect's structures."]}}